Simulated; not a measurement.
{"material": "NbC on GaN(000-1)", "family": "contacts to nitride semiconductors", "design": {"semiconductor": "GaN", "face": "(000-1)", "contact": "NbC"}, "name": "NbC on GaN(000-1)", "semiconductor": "GaN", "semiconductor_face": "(000-1)", "contact": "NbC", "contact_structure": "rock salt", "contact_space_group": "Fm-3m", "spin": "none, so any magnetic order is left out", "terminating_element": null, "segregated_element": null, "method": "Periodic cells of alternating semiconductor and contact, each with two interfaces and its own orientation of the contact, which takes the strain. The learned potential PET-MAD chose each cell's endings and arrangement. Our DFT code then relaxed all but the semiconductor's middle in r²SCAN (PAW, 480 eV). A barrier joins r²SCAN's Fermi level to the bulk's HSE06 band edges through the electrostatic potential in that middle, with spin–orbit coupling in the valence edge. It is the named face's, and the interface energy is the mean of that face's and the opposite one's. The interface energy is against the bulk semiconductor and the strained contact, whose strain energy is the learned potential's, at the chemical potentials given, which are in the middle of any range that is left free, and against the pure element for any added atoms. That with no reservoir has each cell at the potentials that favour it least, of those that the two crystals allow. A relaxation has settled once its forces are under 0.12 eV/Å and the next step promises under 0.03 eV, or once they are under 0.35 eV/Å and two steps have gained under 0.03 eV.", "check_against_measurements": {"summary": "This method failed its comparison with measurements on such contacts. Against published electron barriers of 13 contacts on GaN and AlN, it was 1.16 eV off (root mean square), though studies of n-type and p-type layers differ by more than that among themselves. Within one study, the difference between two contacts was 1.00 eV off, which is worse than the 0.42 eV of predicting none. AlGaN₂, BN, most compounds and interface energies are unchecked. That comparison came before the search was made to favour stoichiometric faces, and a rerun of most of its cases was still worse than predicting none. The calculated gaps of GaN and AlN are 3.15 and 5.61 eV, against a measured 3.43 (Liu et al., MRS Proceedings) and 6.02 (Physical Review B 82, 075208, 2010). So these values are this method's, and aren't known to be a real contact's.", "properties": {}}, "notes": ["on this polar face the barrier is rough, as the potential's slope in the semiconductor's middle is followed in a straight line to the face", "every interface is clean and at 0 K; the search lets the outer 3 to 4 Å of each crystal mix, which for a reactive metal can take up most or all of the contact, as that may be only 11 Å thick", "the search is short and can miss the lowest arrangement, and the barriers have no image lowering or band bending", "the k-mesh is shifted to leave out the zone's centre, so states at a band's very edge aren't sampled; a negative barrier means that the Fermi level lies in the band, and its size is rough", "VASP supplied the band edges' small steps from the k-mesh to the true extrema, and the spin–orbit shift", "in choosing the cells, any more or less N than a stoichiometric face has was priced at whichever end of the semiconductor's range of chemical potentials favours it least", "the search could add or remove outer atoms, so the element that meets the contact needn't be the one that usually ends this face"], "caution": "Some of these results are doubtful; see the notes after them.", "electron_barrier_eV": 0.94, "hole_barrier_eV": 2.21, "hse06_band_gap_eV": 3.15, "interface_energy_J_per_m2": -0.13, "interface_energy_with_no_reservoir_J_per_m2": 1.09, "values_are": "means over the cells", "cells_without_a_result": 0, "barrier_standard_error_eV": 0.27, "barrier_standard_error_is": "from the 0.27 eV by which such a contact's cells usually scatter", "chemical_potentials_against_the_elements_eV": {"Ga": -0.65, "N": -0.65, "Nb": -0.69, "C": -0.69}, "cells": [{"contact_face": "(111)", "contact_strains_percent": [0.6, 0.6], "area_angstrom2": 26.4, "formula": "C15Ga24N27Nb18", "electron_barrier_eV": 0.94, "hole_barrier_eV": 2.21, "interface_energy_J_per_m2": -0.13, "rough_electron_barrier_at_the_opposite_face_eV": 1.32, "k_mesh": [6, 6, 1], "largest_force_eV_per_angstrom": 0.052, "relaxation_settled": true, "thickest_mixed_layer_angstrom": 0.0, "contact_atoms": 33, "contact_atoms_over_3.6_angstrom_from_the_semiconductors": 24, "structure_from_the_learned_potential": {"lattice_angstrom": [[4.783, 2.761, 0.0], [-4.783, 2.761, 0.0], [1.593, -0.916, 36.734]], "species": ["Nb", "Nb", "Nb", "C", "C", "C", "Nb", "Nb", "Nb", "N", "N", "N", "Ga", "Ga", "Ga", "N", "N", "N", "Ga", "Ga", "Ga", "N", "N", "N", "Ga", "Ga", "Ga", "N", "N", "N", "Ga", "Ga", "Ga", "N", "N", "N", "Ga", "Ga", "Ga", "N", "N", "N", "Ga", "Ga", "Ga", "N", "N", "N", "Ga", "Ga", "Ga", "N", "N", "N", "Ga", "Ga", "Ga", "N", "N", "N", "Nb", "Nb", "Nb", "C", "C", "C", "Nb", "Nb", "Nb", "C", "C", "C", "Nb", "Nb", "Nb", "C", "C", "C", "Nb", "Nb", "Nb", "C", "C", "C"], "cartesian_positions_angstrom": [[3.19, 3.679, -13.663], [-3.186, 3.678, -13.663], [0.001, 3.678, -13.663], [1.596, 4.597, -12.402], [0.002, 1.836, -12.402], [-1.593, 4.597, -12.402], [0.004, -0.0, -11.125], [1.599, 2.761, -11.124], [-1.589, 2.762, -11.122], [3.19, 3.676, -10.03], [0.002, 3.675, -10.03], [-3.186, 3.676, -10.03], [3.189, 3.678, -8.085], [0.001, 3.679, -8.085], [1.595, 0.917, -8.085], [-1.594, 2.758, -7.464], [4.783, 2.758, -7.464], [1.594, 2.758, -7.464], [-1.594, 2.761, -5.505], [0.001, -0.001, -5.505], [1.595, 2.761, -5.505], [-3.189, 3.681, -4.877], [3.188, 3.681, -4.877], [-0.0, 3.68, -4.877], [-3.188, 3.682, -2.917], [3.188, 3.682, -2.917], [0.0, 3.682, -2.917], [-1.594, 2.761, -2.277], [0.0, 0.0, -2.277], [1.594, 2.761, -2.277], [-1.594, 2.761, -0.32], [0.0, 0.0, -0.32], [1.594, 2.761, -0.32], [-3.188, 3.682, 0.32], [3.188, 3.682, 0.32], [0.0, 3.682, 0.32], [-3.188, 3.682, 2.277], [3.188, 3.682, 2.277], [0.0, 3.682, 2.277], [-1.594, 2.761, 2.917], [0.0, 0.0, 2.917], [1.594, 2.761, 2.917], [-1.593, 2.764, 4.861], [0.001, 0.003, 4.861], [1.595, 2.764, 4.861], [-3.188, 3.684, 5.512], [3.189, 3.684, 5.512], [0.0, 3.684, 5.512], [-1.594, 0.924, 7.451], [1.595, 0.924, 7.451], [0.001, 3.686, 7.451], [0.0, 0.004, 8.105], [-1.594, 2.765, 8.105], [1.594, 2.764, 8.105], [-4.781, 2.766, 10.039], [1.596, 2.766, 10.039], [-1.592, 2.766, 10.039], [-1.593, 0.925, 10.692], [-3.187, 3.686, 10.692], [0.002, 3.686, 10.692], [-1.591, 0.924, 12.788], [-3.185, 3.684, 12.788], [0.003, 3.685, 12.788], [0.001, 1.843, 13.887], [-3.187, 1.843, 13.887], [-1.593, 4.604, 13.887], [1.596, 2.763, 15.27], [-4.781, 2.763, 15.27], [-1.593, 2.763, 15.27], [-3.187, 3.681, 16.572], [3.19, 3.681, 16.572], [0.002, 3.681, 16.572], [-3.187, 1.844, 17.863], [3.19, 1.844, 17.863], [0.001, 1.844, 17.863], [1.595, 2.761, 19.164], [-1.593, 2.761, 19.164], [0.001, 5.522, 19.164], [1.595, 0.926, 20.467], [-1.594, 0.926, 20.467], [0.001, 3.688, 20.467], [1.595, 4.602, 21.749], [-1.594, 4.602, 21.749], [0.001, 1.84, 21.749]]}, "structure_relaxed_in_r2scan": {"lattice_angstrom": [[4.783, 2.761, 0.0], [-4.783, 2.761, 0.0], [1.594, -0.939, 36.726]], "species": ["Nb", "Nb", "Nb", "C", "C", "C", "Nb", "Nb", "Nb", "N", "N", "N", "Ga", "Ga", "Ga", "N", "N", "N", "Ga", "Ga", "Ga", "N", "N", "N", "Ga", "Ga", "Ga", "N", "N", "N", "Ga", "Ga", "Ga", "N", "N", "N", "Ga", "Ga", "Ga", "N", "N", "N", "Ga", "Ga", "Ga", "N", "N", "N", "Ga", "Ga", "Ga", "N", "N", "N", "Ga", "Ga", "Ga", "N", "N", "N", "Nb", "Nb", "Nb", "C", "C", "C", "Nb", "Nb", "Nb", "C", "C", "C", "Nb", "Nb", "Nb", "C", "C", "C", "Nb", "Nb", "Nb", "C", "C", "C"], "cartesian_positions_angstrom": [[3.188, 3.688, -13.671], [-3.188, 3.689, -13.671], [-0.0, 3.688, -13.671], [1.595, 4.612, -12.403], [0.001, 1.851, -12.403], [-1.594, 4.612, -12.403], [0.001, 0.018, -11.142], [1.596, 2.78, -11.141], [-1.593, 2.78, -11.141], [3.189, 3.685, -10.03], [0.0, 3.684, -10.03], [-3.188, 3.684, -10.03], [3.189, 3.68, -8.097], [0.0, 3.68, -8.097], [1.594, 0.919, -8.097], [-1.594, 2.759, -7.459], [4.783, 2.759, -7.459], [1.595, 2.759, -7.458], [-1.594, 2.76, -5.506], [0.0, -0.002, -5.506], [1.595, 2.76, -5.506], [-3.188, 3.68, -4.868], [3.189, 3.68, -4.868], [0.0, 3.68, -4.868], [-3.188, 3.682, -2.917], [3.188, 3.682, -2.917], [0.0, 3.682, -2.917], [-1.594, 2.761, -2.277], [0.0, 0.0, -2.277], [1.594, 2.761, -2.277], [-1.594, 2.761, -0.32], [0.0, 0.0, -0.32], [1.594, 2.761, -0.32], [-3.188, 3.682, 0.32], [3.188, 3.682, 0.32], [0.0, 3.682, 0.32], [-3.188, 3.682, 2.277], [3.188, 3.682, 2.277], [0.0, 3.682, 2.277], [-1.594, 2.761, 2.917], [0.0, 0.0, 2.917], [1.594, 2.761, 2.917], [-1.594, 2.762, 4.867], [0.0, 0.0, 4.867], [1.595, 2.762, 4.867], [-3.188, 3.683, 5.507], [3.189, 3.683, 5.507], [0.0, 3.682, 5.507], [-1.594, 0.922, 7.458], [1.595, 0.922, 7.458], [0.001, 3.684, 7.458], [0.001, 0.002, 8.095], [-1.593, 2.763, 8.095], [1.595, 2.763, 8.095], [-4.782, 2.764, 10.054], [1.595, 2.764, 10.054], [-1.594, 2.764, 10.054], [-1.594, 0.923, 10.684], [-3.188, 3.684, 10.684], [0.0, 3.684, 10.684], [-1.594, 0.926, 12.812], [-3.188, 3.687, 12.812], [0.001, 3.687, 12.812], [0.0, 1.844, 13.934], [-3.188, 1.844, 13.934], [-1.594, 4.605, 13.934], [1.595, 2.766, 15.277], [-4.782, 2.766, 15.277], [-1.594, 2.766, 15.277], [-3.188, 3.682, 16.577], [3.189, 3.682, 16.577], [0.0, 3.682, 16.577], [-3.188, 1.837, 17.88], [3.188, 1.837, 17.881], [0.0, 1.837, 17.881], [1.595, 2.757, 19.149], [-1.594, 2.757, 19.149], [0.0, 5.518, 19.149], [1.595, 0.912, 20.442], [-1.593, 0.913, 20.443], [0.001, 3.674, 20.442], [1.594, 4.597, 21.733], [-1.594, 4.597, 21.733], [0.0, 1.835, 21.732]]}}], "notes_on_the_results": {"notes": ["in cell 1 the two interfaces together hold much more N than the semiconductor's formula gives, as the search could add and remove atoms; a real contact with less N to draw on could have another barrier", "a negative interface energy may mean that the two crystals gain by reacting, or may come from where a free chemical potential was put in its range. The barrier is that of the arrangements found, and another search could give a different one", "the search could add or remove atoms at the chemical potentials given, as if from a reservoir, and the interface energy includes what that gained; had the two crystals been their only source, with pure elements left over, the same cells would give 1.09 J/m², or less if those elements reacted in turn"]}, "run_times": ["structure search with the learned potential PET-MAD, 2 runs (84 to 197 atoms): 477 to 598 s each on 16 vCPUs (AMD EPYC, Intel Xeon).", "r²SCAN relaxation in our DFT code (84 atoms): 110 s on 16 vCPUs (AMD EPYC).", "r²SCAN single point in our DFT code (84 atoms): 216 s on 16 vCPUs (AMD EPYC)."]}